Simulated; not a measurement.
{"formula": "ScRu2IrC", "space_group": "P4/mmm", "property": "relaxed structure and formation energy", "method": {"name": "r²SCAN", "program": "our DFT code", "known_error": "On alloys and other crystals with few anions or none in our tests, it missed measured formation enthalpies by 0.05 eV per atom and volumes by 1.5% on average. Its competing phases and elements may have used any of our builds. Put on one zero, their energies agreed within 0.13 meV per atom in nine of ten, but about one magnetic run in fifty ended in another state."}, "notes": ["A learned potential took the relaxation's first steps, and DFT finished it. No distortion of lower symmetry was looked for, except any that an order of spins or orbitals brings, so the crystal may be unstable against one.", "The values with spin–orbit coupling rest on a further run, with no atom moved. All the others leave it out. In our tests on six compounds, our DFT code and VASP differed by 0.01 eV per atom on average in the coupling's effect on the formation energy.", "The hull is built from a list of measured and predicted phases of these elements, in the same method. Most of those were relaxed by a learned potential and then loosely by DFT, which in a few left the potential's cell as it was.", "In our tests the cohesive energies of 22 transition metals missed by 0.4 eV per atom on average, and a compound carries its elements' errors in proportion.", "The states at the Fermi level are averaged over about 0.1 eV.", "Our list of phases has no other structure of this formula, so none was compared."], "structure": {"cell": {"a": 4.082, "c": 4.029}, "sites": [["Sc", "1a", 0, 0, 0], ["Ru", "2e", 0, 0.5, 0.5], ["Ir", "1c", 0.5, 0.5, 0], ["C", "1d", 0.5, 0.5, 0.5]], "relaxed_in": "r²SCAN", "before_relaxation": {"source": "a calculated one from the Alexandria database", "space_group": "P4/mmm", "cell": {"a": 4.11, "c": 4.063}, "sites": [["Sc", "1a", 0, 0, 0], ["Ru", "2e", 0, 0.5, 0.5], ["Ir", "1c", 0.5, 0.5, 0], ["C", "1d", 0.5, 0.5, 0.5]]}}, "values": {"formation_energy_eV_per_atom": -0.381, "energy_above_hull_meV_per_atom": 68, "cohesive_energy_eV_per_atom": 6.65, "band_gap_eV": 0.0, "states_at_fermi_level_per_eV_per_atom": 0.29, "unenhanced_sommerfeld_coefficient_mJ_per_K2_per_mol_of_atoms": 0.68, "density_g_per_cm3": 11.16, "volume_Å3_per_atom": 13.43, "magnetic_order": "none", "formation_energy_with_spin_orbit_eV_per_atom": -0.369, "band_gap_with_spin_orbit_eV": 0.0, "states_at_fermi_level_with_spin_orbit_per_eV_per_atom": 0.29, "dimensions_of_bonding": 3, "is_polar": false, "nearest_neighbours_Å": {"Ir–C": 2.01, "Ru–C": 2.04, "Sc–Ru": 2.87}, "neighbours": {"Sc": "8 Ru at 2.87 Å and 4 Ir at 2.89 Å [cuboctahedron]", "Ru": "2 C at 2.04 Å (180° apart), 4 Sc at 2.87 Å, 4 Ir at 2.87 Å and 4 Ru at 2.89 Å", "Ir": "2 C at 2.01 Å (180° apart), 8 Ru at 2.87 Å and 4 Sc at 2.89 Å", "C": "2 Ir at 2.01 Å and 4 Ru at 2.04 Å [CIr₂Ru₄ octahedron]"}, "lowest_mixture_of_other_formulas": [{"formula": "ScIr", "space_group": "Pm-3m", "share_of_atoms": 0.4, "formation_energy_eV_per_atom": -1.122, "structure_is_from": "the Materials Project"}, {"formula": "Ru", "share_of_atoms": 0.4}, {"formula": "C", "share_of_atoms": 0.2}], "energy_above_that_mixture_meV_per_atom": 68}, "notes_on_the_results": {"notes": ["The formation energy is relative to hcp Sc (ferromagnetic in r²SCAN, unlike the real metal; the moments lower that metal by about 40 meV per Sc atom), hcp Ru, fcc Ir and graphite.", "No lower state came from starting with parallel spins.", "Its electrons could fill whole bands, but these overlap the next by at least 1.80 eV."]}, "run_times": {"relaxation_and_ground_state": ["The learned potential PET-MAD, first guess at the structure, which DFT may not use (5 atoms): 14 s on 4 vCPUs (AMD EPYC).", "Our DFT code, r²SCAN single point, 5 runs (5 atoms): from 6 s (432 k-points, light settings) to 10 s (1,296 k-points) on 4 vCPUs (AMD EPYC), summing to 44 s.", "Our DFT code, r²SCAN relaxation (5 atoms, 588 k-points, 5 steps): 11 s on 4 vCPUs (AMD EPYC).", "Our DFT code, r²SCAN single point with band energies (5 atoms, 640 k-points, bands at 283 k-points): 13 s on 4 vCPUs (AMD EPYC).", "Our DFT code, r²SCAN single point with density of states (5 atoms, 250 k-points, 2,000-point k-mesh for the density of states): 12 s on 4 vCPUs (AMD EPYC).", "Our DFT code, r²SCAN+SOC single point with density of states (5 atoms, 250 k-points, 2,000-point k-mesh for the density of states): 12 s on 16 vCPUs (AMD EPYC).", "Together these used 9.5 vCPU-minutes."]}}